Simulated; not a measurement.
{"formula": "MoBr3", "space_group": "P6_3/mcm", "property": "refractive index and optical absorption", "method": {"name": "r²SCAN+U+rVV10 by independent particles, moved to HSE06's gap, without excitons, local fields, phonons or spin–orbit coupling", "program": "dft", "known_error": "We have no test on magnets, and in our tests on 54 other crystals with direct gaps over 1.2 eV, it missed the refractive index measured below the gap by 3% on average."}, "notes": ["In a magnet one shift for all transitions is crude, and those within an ion's own shell, which colour many such crystals, are missing. Local fields would lower the index and the absorption most for light polarised perpendicular to its chains.", "The onsets share the error of HSE06's gap. In our one test on a magnet of a 4d or 5d metal HSE06's gap was about 2 eV wider than the measured one, and in 44 magnetic insulators of 3d metals it missed by 0.7 eV on average.", "Coordinates of k are in the reciprocal axes of the conventional cell.", "The remaining notes are on the crystal's structure and ground state.", "A real form can lie above another if it is made at high pressure or temperature. DFT can also misrank two forms, as r²SCAN puts rutile above anatase, and hcp Co above bcc.", "r²SCAN+U+rVV10 can choose the wrong magnetic order, or give one to a crystal that really has none."], "caution": "The crystal's structure or ground state is in some doubt; see the notes after the results.", "structure": {"cell": {"a": 6.558, "c": 6.422}, "sites": [["Mo", "2b", 0, 0, 0], ["Br", "6g", 0.3158, 0, 0.25]], "relaxed_in": "r²SCAN+U+rVV10 (U = 2.7 eV on Mo)", "starting_structure": "a measured one from the Crystallography Open Database"}, "values": {"refractive_index_at_long_wavelengths": 2.18, "electronic_permittivity": 4.73, "refractive_index_at_589_nm": 2.3, "refractive_index_at_589_nm_by_polarisation": {"across c": 2.23, "along c": 2.45}, "birefringence_at_long_wavelengths": 0.174, "birefringence_at_589_nm": 0.221, "abbe_number": 11, "onset_of_direct_absorption_at_1_per_μm_eV": 3.22, "onset_above_band_gap_eV": 0.1, "onset_of_direct_absorption_at_10_per_μm_eV": 3.41, "direct_absorption_at_589_nm_per_μm": 0, "efficiency_of_an_ideal_solar_cell_0.5_μm_thick_by_direct_absorption_percent": 2.6}, "ground_state": {"method": "r²SCAN+U+rVV10", "program": "dft", "energy_above_hull_meV_per_atom": 31, "magnetic_order": "antiferromagnetic"}, "notes_on_the_results": {"notes": ["Every transition is moved down by 0.14 eV, which makes the least direct gap 3.18 eV, as in HSE06. The band gap in HSE06 is 3.12 eV, and without phonons nothing is absorbed between the two.", "The transition across r²SCAN+U+rVV10's least direct gap, at a point near k = (0.1, 0.04, 0.03), is weak: its Kane energy 2|p|²/m is 0.07 eV, as a mean over polarisations (0.01 across c and 0.20 along c). The first transition at that point whose mean Kane energy is 1 eV or more lies 0.62 eV higher.", "The polarisations' onsets lie close together: their spread, from where one reaches 1 per μm to where all do, is 0.06 eV.", "Up to 10 eV, the mean ε₂, smoothed, has a peak of 7.9 at 5.3 eV.", "Sunlight (AM1.5G) offers 1.3 mA/cm² above the band gap of 3.12 eV, of which a film 500 nm thick on a mirror, with no reflection at its front, absorbs 1.0 by direct transitions. With only the radiative loss of a perfect absorber with that gap, a film's efficiency would be 2.6%.", "The remaining notes are on the crystal's structure and ground state.", "The crystal's relaxation began in space group Pmmn with 16 atoms in the primitive cell, and ended within 0.03 Å of the higher symmetry of space group P6_3/mcm.", "The crystal lies 31 meV per atom above another structure of this formula, one built by analogy with a form of CrBr₃, in space group R-3.", "The gap in r²SCAN+U+rVV10 may be too narrow, but a U on Mo or W can also open a gap in a crystal that is really a metal.", "A U works against bonds between atoms of Mo or W, and favours moments in their place: in our tests with r²SCAN, it removed the pairs of MoO₂'s measured structure, and took the real La₂Mo₂O₇ from 9 to 67 meV per atom above the hull. Here such atoms have moments and lie near enough to bond, so those moments, the structure and any gap may be false, and the crystal may seem more stable than it is."]}, "run_times": {"this_property": ["HSE06 single point with band energies (8 atoms, 3×3×3 k-mesh, bands at 7 k-points, spin-polarised): 25 s on 16 vCPUs (AMD EPYC).", "PBEsol+U single point (8 atoms, 3×3×3 k-mesh, spin-polarised): 6 s on 4 vCPUs (AMD EPYC).", "HSE06 single point (8 atoms, 3×3×3 k-mesh, spin-polarised): 35 s on 16 vCPUs (AMD EPYC).", "r²SCAN+U+rVV10 single point with independent-particle optics, 2 runs (8 atoms, 180 k-points, spin-polarised): 14 s (1 k-point for the optics, 29 empty bands) and 3.2 min (53 empty bands) on 16 vCPUs (AMD EPYC).", "Together these used 71 vCPU-minutes."]}}